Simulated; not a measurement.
{"formula": "Cu2CdSnTe4", "space_group": "I-42m", "property": "point defect", "of": {"defect": "interstitial H"}, "method": {"name": "HSE06 supercell at one k-point, with the atoms held where r²SCAN+rVV10 left them after a search in PBEsol, and corrected for its size", "program": "VASP 6.6.1, with our DFT code for the band gap and the permittivities, our DFT code for the step to the valence-band top, and pydefect 0.10.1 for the correction", "known_error": "Hydrogen's levels were 0.09 eV from measured ones on average in eight semiconductors. Any check of this hybrid's levels against measurement, here or in the notes, used r²SCAN's step from the supercell's highest filled level to the valence-band top. None was repeated with the hybrid's own step, which is used here. That step is calculated in our DFT code, and is taken to be the same in VASP."}, "notes": ["Charges from +1 to −1 were calculated, in a supercell of 48 atoms whose images lie 11.6 Å apart. There, at one mean-value k-point, away from Γ, VASP relaxed eleven defect structures with PBEsol, and then, with r²SCAN+rVV10, the best at each charge that the defect held. A relaxation stops, often at its first step in the second functional, once it is predicted to gain under 4 meV more in the first or 8 meV in the second, and that gain is counted. One that runs out of steps may have up to 50 meV left. The size correction (after Kumagai and Oba) uses a static permittivity of 12.9 to 13.7 by axis, from our DFT code's perturbation theory with r²SCAN. That functional gives this crystal a direct gap of only 0.21 eV, so the permittivity is a rough one, from a coarse k-mesh that avoids the points of high symmetry.", "Only its likeliest places were calculated, so a lower one may have been missed. Only the nearest neighbours are listed, so longer bonds may be left out.", "The remaining notes are on the crystal's structure and ground state.", "r²SCAN+rVV10 puts Cu's and Ag's filled d levels too high, so such a compound's gap is typically 0.6 to 1.1 eV too narrow, and can close.", "With spin–orbit coupling a gap in r²SCAN+rVV10 is usually too narrow, so it needn't be nearer the real one than the gap without."], "structure": {"cell": {"a": 6.218, "c": 12.299}, "sites": [["Cu", "4d", 0, 0.5, 0.25], ["Cd", "2a", 0, 0, 0], ["Sn", "2b", 0, 0, 0.5], ["Te", "8i", 0.2479, 0.2479, 0.358]], "relaxed_in": "r²SCAN+rVV10", "starting_structure": "a calculated one from the Materials Project"}, "values": {"host_band_gap_eV": 0.71, "stable_charges": [1, -1], "transition_levels": [{"charges": "+1/-1", "above_valence_band_eV": 0.52, "below_conduction_band_eV": 0.19}]}, "ground_state": {"method": "r²SCAN+rVV10", "program": "our DFT code", "energy_above_hull_meV_per_atom": 12, "magnetic_order": "none"}, "notes_on_the_results": {"notes": ["VASP then ran HSE06 on two of the defect's structures and on the perfect cell, with the atoms held. Those are the states that were stable in r²SCAN or might become so, and the hybrid hasn't tested any other charge. The valence-band top is the perfect cell's highest level, moved by HSE06's own step from its k-point to the true top, and the gap of 0.7 eV is HSE06's by our DFT code. Spin–orbit coupling is left out, and may narrow that gap by up to a few tenths of an eV. The step from the perfect cell's highest filled level to the valence-band top is 0.17 eV, by two HSE06 runs in our DFT code on r²SCAN+rVV10's structures: the perfect supercell at its one k-point, and the crystal's own cell on a k-mesh. Having only one k-point shifts that level, usually downwards through the exact exchange, and counting the step from it cancels that error.", "As the Fermi level rises through the gap, the defect's charge goes from +1 to −1. (+1/−1) lies 0.52 eV above the valence-band top and 0.19 eV below the conduction-band bottom. It takes more than one electron at once (negative U), and there the charge 0 lies 0.17 eV higher by a hydrogen-like estimate.", "Counting from the valence-band top, the study from r²SCAN+rVV10's energies, in the same gap, has (+1/−1) at 0.58 eV.", "At a charge of +1, it has 1 Cu at 1.74 Å and 1 Te at 1.77 Å. At a charge of −1, it has 1 Te at 1.75 Å."]}, "run_times": {"this_property": ["Our DFT code, r²SCAN single point, 2 runs (8 atoms): 9 s (36 k-points) and 13 s (144 k-points) on 4 vCPUs (AMD EPYC).", "Our DFT code, r²SCAN single point with band energies, 4 runs (8 atoms): from 9 s (5×5×5 k-mesh, bands at 3 k-points) to 23 s (5×5×5 k-mesh, bands at 61 k-points) on 4 vCPUs (AMD EPYC), summing to 54 s.", "Our DFT code, HSE06 single point with band energies, 2 runs (8 atoms, 75 k-points): 79 s (bands at 2 k-points) and 1.8 min (bands at 3 k-points) on 16 vCPUs (AMD EPYC).", "Our DFT code, HSE06 single point (8 atoms, 75 k-points): 40 s on 16 vCPUs (AMD EPYC).", "Our DFT code, r²SCAN DFPT permittivity and Born charges with their ground state (8 atoms, 32 k-points): 8.8 min on 4 vCPUs (AMD EPYC).", "Our DFT code, r²SCAN DFPT Γ-point phonons with their ground state (8 atoms, 32 k-points): 29 min on 4 vCPUs (AMD EPYC).", "pydefect, finite-size charge corrections, 13 runs: 2 to 3 s each on 4 vCPUs (AMD EPYC), summing to 29 s.", "Our DFT code, HSE06 single point of the perfect supercell for the step to the valence-band top (48 atoms, 1 k-point): 16 s on 16 vCPUs (Intel Xeon).", "Our DFT code, HSE06 single point with band edges for the step to the valence-band top (8 atoms, 100 k-points): 32 s on 16 vCPUs (Intel Xeon).", "Its runs, timed or not, include those on the perfect crystal, and the semilocal search for the defect's structures."]}}